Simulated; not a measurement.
{"formula": "Y3MgRh2", "space_group": "Ibam", "property": "optical response and colour of a metal", "method": {"name": "r²SCAN", "program": "dft", "known_error": "In our tests on 21 metals, its reflectance near 633 nm missed the measured one by 4 percentage points in the median, but by 19 to 28 in copper, TiN and AuAl₂, and in an earlier test by 38 in VN."}, "notes": ["The spectrum is that of independent particles, without local fields or spin–orbit coupling. The free electrons' damping isn't calculated, but taken as 0.1 eV. The transitions between bands are smeared by 0.1 eV, and their lifetimes, which would smooth peaks and dips, are left out.", "A reflectance is a flat surface's at normal incidence, and the colour is that of its mirror reflection in daylight. They and ε are means over polarisations. The film is free-standing and has that mean ε, and the sunlight is AM1.5G. The sphere is far smaller than the wavelength, and a value for a range is a mean over photon energy.", "The lowest plasmon is taken as the first energy at which ε₁ rises through zero with an ε₂ under 2, or under 5 if that zero is sharp. The strongest peak of energy loss can lie far higher. Over 8 eV ε₁ often grazes zero, so the plasmon can be many eV wide, and another zero could have counted. Its energy hasn't been tested against measurement."], "values": {"unscreened_plasma_energy_of_free_electrons_eV": 2.7, "least_unscreened_plasma_energy_over_polarisations_eV": 2.35, "polarisation_of_plasmon_and_onset": "along a", "lowest_plasmon_eV": 11.08, "interband_onset_eV": null, "reflectance_percent": {"450 nm": 45, "550 nm": 51, "633 nm": 57, "650 nm": 57}, "permittivity_at_633_nm": {"ε1": -4.6, "ε2": 16}, "interband_ε2": {"0.5 eV": 38, "0.75 eV": 32, "1 eV": 34, "1.25 eV": 33, "1.5 eV": 28, "2 eV": 16, "3 eV": 11, "5 eV": 5.8}, "plasmonic_quality_−ε1/ε2_at_633_nm": 0.28, "colour_CIELAB": {"L*": 77, "a*": 4, "b*": 7, "C*": 8}, "sunlight_absorbed_by_an_opaque_piece_percent": 44, "daylight_through_a_10_nm_film_percent": 34, "width_of_hyperbolic_range_eV": 0.0, "absorption_of_a_small_sphere_in_water_um2_per_um3": {"400 to 700 nm": 21, "700 to 1350 nm": 4.9}, "mean_interband_ε2_from_800_to_2500_nm": 33}, "structure": {"cell": {"a": 6.529, "b": 13.095, "c": 7.037}, "sites": [["Y", "4a", 0, 0, 0.25], ["Y", "8g", 0, 0.2798, 0.25], ["Mg", "4d", 0.5, 0, 0], ["Rh", "8j", 0.2072, 0.1374, 0]], "relaxed_in": "r²SCAN", "starting_structure": "a calculated one from the Alexandria database"}, "ground_state": {"method": "r²SCAN", "program": "dft", "energy_above_hull_meV_per_atom": 88, "magnetic_order": "none"}, "notes_on_the_results": {"notes": ["The free electrons' plasma energy is 2.70 eV (3.1 along a, 2.3 along b and 2.6 along c). The plasmon is given for light polarised along a, where the crystal conducts best. That polarisation's ε₁ first rises through zero at 0.67 eV, but with an ε₂ of 30 that is too damped to count as a plasmon. The lowest zero that is sharp, or has little loss, is the plasmon at 11.08 eV.", "Up to 8 eV, the mean ε₂ of the transitions between bands has a local peak of 6.7 at 5.9 eV. For light polarised along a, the ε₂ of the transitions between bands is already over 1 at 0.3 eV, the lowest energy that is looked at, so no onset is given. A clear window, in which it stays under 1 just above the plasmon, is looked for only where the plasmon lies under 5 eV.", "At 633 nm, depending on the polarisation, it reflects 58% along a, 60% along b and 53% along c, a contrast of 6 points by the unrounded values.", "The absorption of a small sphere of it in water has no strong, clear peak between 0.5 and 5 eV, but rises to 86 μm² per μm³ by 5 eV. The sphere's plasmon needs ε₁ near −3.5 and a small ε₂.", "From 2.40 eV to 3.35 eV, ε₁ is negative for one polarisation and positive for another, and that is the widest of several such stretches. But to count as hyperbolic it has to be larger in size than ε₂ in both, and no such range is 0.05 eV wide. Within that stretch it comes nearest at 3.24 eV, where ε is 0.70 + 9.7i along a, −1.6 + 9.4i along b and 0.09 + 13i along c."]}, "run_times": {"this_property": ["r²SCAN single point with independent-particle optics (12 atoms, 240 k-points, 120-point k-mesh for the optics, 212 bands, k·p interpolation between the k-points): 2.4 min on 4 vCPUs (Intel Xeon)."]}}